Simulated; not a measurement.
{"molecule": "PdOF", "what": "The cross section and rate for the ionisation of fluorooxopalladium by electrons, with its polarisability, in the gas", "formula": "FOPd", "about": "Each species is calculated as one molecule in vacuum, in its lowest form found. Molecules are chosen to fill series, and some have never been made.", "series": ["The ions of MOF, in the gas", "The ions of Pd(O)X, in the gas"], "method": {"structure": "The lowest form found of the neutral, a quartet, from starts that the learned potential OrbMol-v2 proposed. It was relaxed in ωB97X-D3(BJ), in PySCF.", "cross_section": "The binary-encounter-Bethe (BEB) model of Kim and Rudd (Phys. Rev. A 50, 3954), a formula with no fitted constant, on the binding and kinetic energies of Hartree–Fock orbitals from PySCF 2.15.1. Those are in def2-TZVP. The level with the largest share (99%) of the orbital that ωB97X-D3(BJ)'s ion lacks is moved to ωB97M-V's vertical ionisation energy, as is any that lies above that, and the others keep Hartree–Fock's energies, which are often too deep. The rates depend strongly on those levels, so they're rougher than the peak. It's the total over all the ions that a collision gives, but leaves out excitation followed by autoionisation. Orbitals of like energies are listed together. Atoms beyond Ne have that basis uncontracted, and SBKJC core potentials, after Huo and Kim (Chem. Phys. Lett. 319, 576). Ionisation from those cores is left out.", "on_G₀W₀'s_levels": "The same sum, on ωB97X-D3(BJ)'s orbitals in that basis, with their binding energies from PySCF's G₀W₀ (density-fitted, by analytic continuation), and with no level moved. Each estimates a band of the photoelectron spectrum, without spin–orbit coupling, though beyond about 20 eV a real band often breaks up into satellites. Levels that DFT puts deeper than 40 eV only keep DFT's energies, and are marked so. A level's make-up is Löwdin's, in the free atoms' orbitals. Each spin has levels of its own, which only roughly stand for the ion's multiplets.", "dipole_and_polarisability": "ωB97M-V without its VV10 term, in PySCF, with all electrons in x2c-TZVPPall and diffuse functions. The polarisability is the electronic part alone, from the dipole in small static fields."}, "checks_against_measurements": ["On 1 measured peak cross section of a transition metal's compound, BEB on Hartree–Fock's levels is off by 0.30 Å² (2.0%), but that is too few to judge. BEB on G₀W₀'s levels is off by 9.7%.", "The rates, and the cross sections away from the peak, aren't checked.", "On 23 measured first photoelectron bands of transition metals' compounds (mostly closed shells), G₀W₀ is off by a mean of 0.25 eV (2.6%) and at most 0.7 eV, which passes the limit of 5% that was set beforehand. Their deeper levels aren't checked.", "On 16 measured polarisabilities (of hydrides, halides, three metallocenes and OsO4), ωB97M-V is off by a mean of 0.31 Å³ (3.6%), which passes the limit of 6% that was set beforehand, as do its trends. It had no case like this one, so this counts as unchecked."], "vertical_ionisation_energy_eV": {"ωB97M-V": 11.16, "PBE0-D3(BJ)": 11.12, "r²SCAN-D4": 10.94, "B2GP-PLYP-D3(BJ)": 11.51, "CCSD(T)": 11.2}, "Hartree–Fock_orbitals_[binding_eV,kinetic_eV,electrons]": [[11.9, 72.9, 1, "moved to the ionisation energy"], [12.5, 76.7, 2], [13.4, 89.1, 4], [14.8, 83.5, 3], [15.2, 73.7, 2], [15.6, 81.0, 1], [16.1, 82.3, 2], [17.7, 68.1, 1], [20.8, 74.1, 1], [21.3, 69.6, 2], [32.6, 79.4, 1], [39.0, 105.0, 2], [40.4, 88.5, 1], [69.6, 70.4, 3], [72.1, 70.4, 2], [74.3, 71.0, 1], [109.2, 44.8, 1], [112.0, 44.8, 1], [563.8, 794.6, 2], [711.9, 1013.4, 2]], "BEB_cross_section_Å²": {"12 eV": 0.0242, "15 eV": 0.346, "20 eV": 1.56, "30 eV": 3.63, "50 eV": 5.71, "70 eV": 6.51, "100 eV": 6.85, "200 eV": 6.17, "500 eV": 4.04, "1000 eV": 2.56}, "its_peak": {"eV": 105, "Å²": 6.85}, "BEB_rate_coefficient_for_Maxwellian_electrons_m³_per_s": {"kT = 2 eV": {"value": 5.3e-17, "with_the_methods'_highest_and_lowest_ionisation_energies": [5e-17, 5.5e-17]}, "kT = 3 eV": {"value": 6.2e-16, "with_the_methods'_highest_and_lowest_ionisation_energies": [6e-16, 6.4e-16]}, "kT = 5 eV": {"value": 5.4e-15, "with_the_methods'_highest_and_lowest_ionisation_energies": [5.3e-15, 5.5e-15]}, "kT = 10 eV": {"value": 3.5e-14, "with_the_methods'_highest_and_lowest_ionisation_energies": [3.5e-14, 3.5e-14]}}, "on_G₀W₀'s_levels": {"G₀W₀_levels_[binding_eV,kinetic_eV,electrons,make-up]": [[11.2, 65.3, 1, "41% Pd 4d, 22% O 2p"], [11.8, 95.5, 2, "43% F 2p, 36% Pd 4d"], [12.3, 76.3, 2, "63% F 2p, 24% O 2p"], [12.4, 84.8, 2, "100% Pd 4d"], [12.9, 79.3, 1, "56% F 2p, 40% O 2p"], [13.6, 85.3, 2, "100% Pd 4d"], [13.9, 78.8, 3, "56% F 2p, 34% O 2p"], [14.2, 70.7, 2, "52% Pd 4d, 31% F 2p"], [15.7, 75.8, 1, "34% F 2p, 31% O 2p"], [16.4, 70.3, 2, "50% Pd 4d, 45% O 2p"], [17.2, 77.9, 1, "39% Pd 4d, 38% O 2p"], [28.4, 81.5, 1, "88% O 2s"], [31.5, 86.7, 1, "90% O 2s"], [34.2, 105.8, 2, "93% F 2s"], [63.3, 71.1, 5, "100% Pd 4p", "DFT's"], [65.5, 71.2, 1, "98% Pd 4p", "DFT's"], [99.0, 45.5, 2, "99% Pd 4s", "DFT's"], [525.6, 794.0, 2, "100% O 1s", "DFT's"], [671.9, 1012.9, 2, "100% F 1s", "DFT's"]], "BEB_cross_section_Å²": {"12 eV": 0.0318, "15 eV": 0.661, "20 eV": 2.29, "30 eV": 4.69, "50 eV": 6.99, "70 eV": 7.81, "100 eV": 8.1, "200 eV": 7.16, "500 eV": 4.62, "1000 eV": 2.91}, "its_peak": {"eV": 99, "Å²": 8.1}, "BEB_rate_coefficient_for_Maxwellian_electrons_m³_per_s": {"kT = 2 eV": 8.8e-17, "kT = 3 eV": 9.7e-16, "kT = 5 eV": 7.7e-15, "kT = 10 eV": 4.6e-14}, "agreement": "Its first level, at 11.18 eV, is within 1% of ωB97M-V's vertical ionisation energy without its spin–orbit shift. Its peak is 18% above that on Hartree–Fock's levels, and its rate at kT = 3 eV is 55% above theirs."}, "in_ωB97M-V": {"dipole_moment_D": 1.85, "mean_polarisability_Å³": 5.31}, "atoms_in_ωB97X-D3(BJ)_Å": "Pd 0.000 0.000 0.000; O -1.068 -1.305 -0.457; F 1.158 1.414 0.498", "run_times": ["ωB97X-D3(BJ) relaxations of a neutral species, with its vibrations, and its single points in four functionals and with spin–orbit coupling, and its ions at that structure, its Hartree–Fock orbitals and its dipole in small fields, in PySCF (3 atoms): 454 s on 4 vCPUs (AMD EPYC).", "ωB97X-D3(BJ) single points of a neutral and its cation, with the neutral's Hartree–Fock orbitals and G0W0 levels, in PySCF (3 atoms): 29 s on 4 vCPUs (AMD EPYC)."]}